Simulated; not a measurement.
{"formula": "Ag2In2Se3S", "space_group": "C2", "property": "point defect", "of": {"defect": "Sr on Ag's site"}, "method": {"name": "HSE06 supercell at one k-point, with the atoms held where r²SCAN+rVV10 left them after a search in PBEsol, and corrected for its size", "program": "VASP 6.6.1, with our DFT code for the band gap and the permittivities, and pydefect 0.10.1 for the correction", "known_error": "Twenty donors' levels were 0.13 eV from measured ones on average, but the eight deeper than 0.1 eV were 0.3 off and the worst 1.2."}, "notes": ["Charges from +1 to −1 were calculated, in a supercell of 48 atoms whose images lie 11.3 Å apart. There, at one mean-value k-point, away from Γ, VASP relaxed eight defect structures with PBEsol, and then, with r²SCAN+rVV10, the best at each charge that the defect held. A relaxation stops, often at its first step in the second functional, once it is predicted to gain under 4 meV more in the first or 8 meV in the second, and that gain is counted. One that runs out of steps may have up to 50 meV left. The size correction (after Kumagai and Oba) uses a static permittivity of 10.5 to 11.5 by axis.", "Only the nearest neighbours are listed, so longer bonds may be left out.", "A shallow level's depth isn't the hybrid's own, since the model takes its mass and permittivity from the study in r²SCAN.", "The remaining notes are on the crystal's structure and ground state.", "r²SCAN+rVV10 puts Cu's and Ag's filled d levels too high, so such a compound's gap is typically 0.6 to 1.1 eV too narrow, and can close."], "caution": "Some of these results are doubtful; see the notes after them.", "structure": {"cell": {"a": 13.032, "b": 6.131, "c": 5.966, "beta": 117.44}, "sites": [["Ag", "4c", 0.1118, 0, 0.8065], ["In", "4c", 0.1266, 0.5084, 0.3721], ["Se", "2a", 0, 0.7637, 0], ["Se", "4c", 0.2403, 0.2386, 0.2365], ["S", "2b", 0, 0.292, 0.5]], "relaxed_in": "r²SCAN+rVV10", "starting_structure": "a calculated one, made by putting other elements into a structure from the Materials Project or the Crystallography Open Database and relaxing it with the learned potential PET-OMat"}, "values": {"host_band_gap_eV": 1.17, "stable_charges": [1, 0], "transition_levels": [{"charges": "+1/0", "above_valence_band_eV": 1.15, "below_conduction_band_eV": 0.01, "kind": "shallow donor"}]}, "ground_state": {"method": "r²SCAN+rVV10", "program": "our DFT code", "energy_above_hull_meV_per_atom": 2, "magnetic_order": "none"}, "notes_on_the_results": {"notes": ["VASP then ran HSE06 on two of the defect's structures and on the perfect cell, with the atoms held. Those are the states that were stable in r²SCAN or might become so, and the hybrid hasn't tested any other charge. The valence-band top is the perfect cell's highest level, moved by r²SCAN's step from its k-point to the true top, and the gap of 1.2 eV is HSE06's by our DFT code.", "As the Fermi level rises through the gap, the defect's charge goes from +1 to 0. (+1/0) is shallow: no deeper state of its electron was found, and a hydrogen-like model with a calculated band mass of 0.12 free-electron masses binds it by roughly 0.013 eV. No negative state was found to be stable in the gap.", "Counting from the valence-band top, the study from r²SCAN+rVV10's energies, in the same gap, has (+1/0) shallow, about 0.013 eV from the conduction-band bottom by a hydrogen-like model.", "At a charge of +1, it has 1 S at 2.82 Å and 3 Se at 2.94 to 2.97 Å, where Ag had 1 S at 2.49 Å and 3 Se at 2.61 to 2.75 Å.", "In HSE06 some of the charge is in a band at a charge of 0, so that state is left out.", "At a charge of −1 the extra electrons spread widely from each of the search's usual starting structures that settled in PBEsol, whose conduction band lies too low. So four distorted starting structures were relaxed again at a k-point where that band lies 0.56 eV higher. The lowest structure that kept those electrons localised wasn't the best at that charge back at the usual k-point. A DX centre isn't ruled out.", "These further numbers aren't settled. A state at a charge of 0 isn't counted, since some of the charge is in a band. If it is counted, then by HSE06's own states, at +1 and 0, (+1/0) lies 0.75 eV inside the conduction band. The energy of so spread an electron depends on the cell. At its one k-point, the perfect crystal's lowest empty level lies 0.95 eV above the conduction-band bottom, and the electron gains up to 0.10 eV by exchange with itself."]}, "run_times": {"this_property": ["Our DFT code, r²SCAN single point, 2 runs (8 atoms): 6 s (50 k-points) and 24 s (200 k-points) on 4 vCPUs (AMD EPYC).", "Our DFT code, r²SCAN single point with band energies (8 atoms, 135 k-points, bands at 179 k-points): 15 s on 16 vCPUs (AMD EPYC).", "Our DFT code, r²SCAN single point with band energies, 2 runs (8 atoms): 18 s (135 k-points, bands at 5 k-points) and 23 s (5×5×5 k-mesh, bands at 4 k-points) on 4 vCPUs (AMD EPYC).", "Our DFT code, HSE06 single point (8 atoms, 75 k-points): 78 s on 16 vCPUs (AMD EPYC).", "Our DFT code, r²SCAN DFPT Γ-point phonons, permittivity and Born charges with their ground state (8 atoms, 200 k-points, further k-points of its own for the field's response): 2.3 min on 16 vCPUs (AMD EPYC).", "pydefect, finite-size charge corrections, 9 runs: 2 to 3 s each on 4 vCPUs (AMD EPYC), summing to 24 s.", "Its runs, timed or not, include those on the perfect crystal, and the semilocal search for the defect's structures."]}}